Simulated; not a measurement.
{"film": "amorphous GeSe", "guest": "Be", "method": "Plane-wave PAW DFT in our DFT code, at Γ, in fixed periodic cells with one added atom of the guest. Many starts were proposed by a learned potential, and r²SCAN found every structure here, with a cutoff of 330 eV, coarse grids and a held total spin. Energies are single points at those structures, with a free spin and the program's search for lower electronic states, in r²SCAN, r²SCAN+rVV10 and PBEsol at 570 eV, and in HSE06 and DD-PBE0 at 510 eV. (The cutoffs are smooth, and the program's warnings quote their upper ends, 10% higher.) Another method may prefer another site, spin or path than r²SCAN's. DD-PBE0 is PBE0 with 1/ε∞ of exact exchange, here 0.11. A full shell with a wide gap was tested for a magnetic state only in r²SCAN. There is no spin–orbit coupling, and no thermal or zero-point term. A cell's highest filled and lowest empty Kohn–Sham levels are given where they lie at the guest, shifted for its images, which can put them outside the gap.", "cells": "The film is modelled by 6 periodic cells, with no surface, which were chosen from 10 for a low energy and a wide gap. First a learned NEP potential quenched them from the melt at a median rate of about 0.5 K/ps under 0.3 GPa, and the learned PET-MAD-S 1.6 annealed those. r²SCAN, in an earlier build of our DFT code, then aged each by keeping whichever of over 100 local disturbances lowered it, and r²SCAN+rVV10 relaxed it to zero stress. This record uses 2 of them.", "check_against_measurements": "We found no measured energy of solution or charge level to check these against. In As₂Se₃, cells with Cu, Ag or Au are stablest at −1 at mid-gap, while tracers of all three drift as about +1 in the real glass. In HSE06, +1 lies under 0.1 eV higher (4% of the gap or less). The guest's Bader charge is nearly the same at both, so the glass holds the two further electrons. Ten ions' bonds in silica, two silicate glasses and As₂Se₃ were a mean of 3.7% from those in X-ray absorption, and mostly too long, which missed our mark of 3%. The measured ions have compensating charges nearby, which these lack, and six are in a glass of another composition.", "known_errors": "Cells scatter by a median 0.14 eV, and in 10 trials another seed's first search moved the stablest energy by a mean of 0.15 eV (each about 6% of a typical one), and at worst by 0.65 eV. In cells four times as large, 9 energies at charge +1 moved by a mean of 0.02 eV (about 1%), 16 at +2 by 0.10 eV (2%), and 10 at higher charges by 0.25 eV (5%), and at worst by 0.53 eV. About a tenth of charged sites have a potential that is centred away from the guest, and can be further off. VASP's r²SCAN, at the same structures, differed from 21 energies of solution by a mean of 0.04 eV (1.5%). A search twice as hard found a site over 0.1 eV lower for 16 of 81 charges, and ended that much higher for 3. Real films have rarer and deeper sites, and other defects, than a few small cells do, and their density may differ.", "film_alone": {"atoms_in_a_cell": {"Ge": 52, "Se": 52}, "density_g_per_cm3": 4.72, "r²SCAN_permittivity_at_Γ_as_a_median_of_three_cells": {"static": 15.19, "optical": 8.98}, "gap_at_Γ_eV": {"r²SCAN": 0.98, "r²SCAN+rVV10": 0.97, "PBEsol": 0.78, "HSE06": 1.33, "DD-PBE0": 1.3}}, "definitions": "An energy of solution is that of moving one atom from its own crystal (hcp Be, relaxed in each semilocal method on a dense mesh), or from the vacuum, to the lowest site found in a cell. Any electrons go to or from the middle of that method's gap. A real contact sets another Fermi level, and each eV higher adds the charge × 1 eV, so a negative energy needn't mean that the metal dissolves. A charge is the whole cell's, and needn't be the guest's oxidation state. Its images are corrected by Kumagai and Oba's scheme. Charges from 0 to +2 were tried. A learned potential relaxed over 100 starts in a cell, in its voids and its bonds, and at each charge r²SCAN relaxed the lowest few and some others. The guest replaces no atom, so a slow reaction with the film could end lower. A charge has values only if r²SCAN leaves no loose electron, hole or spin in the film in at least half of the cells, though the film's own bonds may take up or give a pair of electrons. A level under 0 or over the gap lies in a band. Two of the film's atoms count as bonded up to 0.33 Å over their covalent radii's sum, unless both are Si, Ge, B or P and they share two or more N, O or C neighbours. A bond is listed as broken or made only if their distance also changes by over 0.5 Å, and a metal's contacts with metals, Si or Ge aren't listed.", "stablest_charge_at_mid-gap": {"r²SCAN": "0", "r²SCAN+rVV10": "0", "PBEsol": "0", "HSE06": "0", "DD-PBE0": "0"}, "its_mean_energy_of_solution_eV": {"from_its_crystal": {"r²SCAN": -0.99, "r²SCAN+rVV10": -1.03, "PBEsol": -0.75}, "from_the_free_atom": {"r²SCAN": -4.78, "r²SCAN+rVV10": -4.91, "PBEsol": -4.73, "HSE06": -4.64, "DD-PBE0": -4.52}}, "mean_charge_levels_over_the_valence_edge_eV": {"r²SCAN": {"+2/0": 0.1}, "r²SCAN+rVV10": {"+2/0": 0.08}, "PBEsol": {"+2/0": 0.05}, "HSE06": {"+2/0": 0.32}, "DD-PBE0": {"+2/0": 0.26}}, "methods_agree_on": {"the_stablest_charge": true, "the_sign_from_its_crystal": true, "the_sign_from_the_free_atom": true}, "by_charge": {"0": {"mean_from_its_crystal_eV": {"r²SCAN": -0.99, "r²SCAN+rVV10": -1.03, "PBEsol": -0.75}, "mean_from_the_free_atom_eV": {"r²SCAN": -4.78, "r²SCAN+rVV10": -4.91, "PBEsol": -4.73, "HSE06": -4.64, "DD-PBE0": -4.52}, "r²SCAN_lowest_sites": {"cell 1": {"from_its_crystal_eV": -1.08, "film's_bonds_changed": {"broken": {"Ge–Se": 3}, "made": {"Ge–Ge": 1, "Ge–Se": 1}}, "neighbours_Å": "Se 2.19, Se 2.25, Se 2.29, Ge 2.29", "guest's_Bader_charge_e": 1.6, "cell's_moment_μB": 0, "atoms_within_3.6_Å_of_the_guest_xyz": "Se -0.15 0.54 -2.12; Se 1.50 -1.52 0.73; Se 0.15 1.67 1.55; Ge -1.74 -1.38 0.56"}, "cell 2": {"from_its_crystal_eV": -0.89, "film's_bonds_changed": {"broken": {"Ge–Se": 9}, "made": {"Ge–Se": 7, "Ge–Ge": 1}}, "neighbours_Å": "Se 2.24, Se 2.25, Se 2.26, Se 2.30", "guest's_Bader_charge_e": 1.62, "cell's_moment_μB": 0, "atoms_within_3.6_Å_of_the_guest_xyz": "Se 0.84 -1.15 -1.73; Se -1.41 -1.28 1.20; Se 1.85 0.52 1.19; Se -1.39 1.84 0.00; Ge -1.55 0.90 2.25; Ge -3.14 -0.08 -0.38; Ge 0.67 1.17 3.23"}}}, "+2": {"mean_from_its_crystal_eV": {"r²SCAN": -0.2, "r²SCAN+rVV10": -0.22, "PBEsol": -0.06}, "mean_from_the_free_atom_eV": {"r²SCAN": -3.99, "r²SCAN+rVV10": -4.1, "PBEsol": -4.04, "HSE06": -3.95, "DD-PBE0": -3.74}, "r²SCAN_lowest_sites": {"cell 1": {"from_its_crystal_eV": -0.28, "charge_correction_in_that_eV": 0.28, "film's_bonds_changed": {"broken": {"Ge–Se": 3}, "made": {"Ge–Ge": 1}}, "neighbours_Å": "Se 2.18, Se 2.21, Se 2.31, Ge 2.32", "guest's_Bader_charge_e": 1.6, "cell's_moment_μB": 0, "atoms_within_3.6_Å_of_the_guest_xyz": "Se 0.55 -0.09 -2.11; Se 1.17 1.36 1.29; Se -2.11 0.84 0.45; Ge 0.31 -2.10 0.93; Ge -1.54 -0.47 -3.12"}, "cell 2": {"from_its_crystal_eV": -0.11, "charge_correction_in_that_eV": 0.35, "film's_bonds_changed": {"broken": {"Ge–Se": 6}, "made": {"Ge–Se": 5, "Ge–Ge": 1}}, "neighbours_Å": "Se 2.16, Se 2.23, Ge 2.27, Ge 2.43", "guest's_Bader_charge_e": 1.57, "cell's_moment_μB": 0, "atoms_within_3.6_Å_of_the_guest_xyz": "Se 0.98 1.83 0.61; Se -2.20 0.07 0.38; Ge 0.51 -1.90 1.14; Ge 0.47 -0.22 -2.38; Ge -2.44 1.90 -1.13; Ge -0.63 3.32 -0.30; Se -0.90 -3.30 -0.58"}}}}, "charges_with_no_value": {"+1": "In r²SCAN a hole lies in the film, or in a new bond between its anions, in most or all of the cells."}, "doubts": ["Some of these results are doubtful; see the notes after them."], "notes_on_the_results": {"doubts": ["No lower charge than the stablest was tried.", "At charge +2 in cell 2, the film ends 0.30 eV lower in r²SCAN once the guest is taken out again, and that gain isn't counted."]}, "run_times": ["the guest's starting places, by geometry alone, 2 runs: 10 to 15 s each on 4 vCPUs (AMD EPYC 9755).", "relaxations with a learned potential, and not DFT, 12 runs (105 atoms): 4 to 25 s each on one shared H100.", "relaxations at each charge, in r²SCAN at the searches' cutoff, in our DFT code, 2 runs (105 atoms): 75 to 93 s each on one H100.", "single points in r²SCAN, then r²SCAN+rVV10, then PBEsol, with the search for lower states, in our DFT code, 6 runs (104 to 105 atoms): 242 to 589 s each on 8 vCPUs (AMD EPYC, AMD EPYC 9755).", "single points in HSE06, then DD-PBE0, with the search for lower states, in our DFT code, 2 runs (104 atoms): 42 to 49 s each on one H200.", "single points in HSE06, then DD-PBE0, with the search for lower states, in our DFT code, 4 runs (105 atoms): 43 to 61 s each on one H100.", "relaxations of the film with the guest taken out, in r²SCAN at the searches' cutoff, in our DFT code, 2 runs (104 atoms): 350 to 517 s each on 4 vCPUs (AMD EPYC 9755).", "single points in r²SCAN, with the search for lower states, in our DFT code, 2 runs (104 atoms): 385 to 410 s each on 8 vCPUs (AMD EPYC 9755).", "the free atom in r²SCAN, in our DFT code (1 atoms): 161 s on 8 vCPUs (AMD EPYC).", "the free atom in r²SCAN+rVV10, in our DFT code (1 atoms): 165 s on 8 vCPUs (AMD EPYC).", "the free atom in PBEsol, in our DFT code (1 atoms): 28 s on 8 vCPUs (AMD EPYC).", "the free atom in HSE06, in our DFT code (1 atoms): 61 s on 8 vCPUs (AMD EPYC).", "the free atom in DD-PBE0, in our DFT code (1 atoms): 48 s on 8 vCPUs (AMD EPYC 9755).", "the guest's own crystal, relaxed in r²SCAN, in our DFT code (2 atoms): 19 s on 8 vCPUs (AMD EPYC).", "the guest's own crystal, relaxed in r²SCAN+rVV10, in our DFT code (2 atoms): 23 s on 8 vCPUs (AMD EPYC).", "the guest's own crystal, relaxed in PBEsol, in our DFT code (2 atoms): 16 s on 8 vCPUs (AMD EPYC)."]}